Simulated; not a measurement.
{"material": "amorphous SiO₂/largely crystalline HfO₂ with an oxide layer of 75% W and 25% Nb", "family": "dipole layers between amorphous silica and largely crystalline hafnia", "design": {"dopant": "W", "codopant": "Nb", "share": 25}, "added_cations_1e14_per_cm2": {"Nb": 1.81, "W": 5.44}, "method": "Learned potentials made this structure. NEP89 quenched the two films, and PET-MAD relaxed them, and then, with every mass set to 25 u, melted the middle of the stack at 5000 K, held it at 3200 K for 4.5 ps, cooled it to 1400 K in 9 ps and then to 100 K, and relaxed it. r²SCAN at 500 eV (PAW, Γ point, dipole correction) then relaxed it for up to 12 steps, towards 0.12 eV/Å. Atoms tagged 0 stayed where the potentials put them, and those tagged 2 moved as one body. The undoped stacks' and crystalline oxides' values were calculated beforehand in the DFT code, with the same PAW files. A threshold shift is the vacuum step of a blank, which is the same stack with a layer of HfO₂, less this stack's.", "check_against_measurements": "This method missed its check: for six elements, differences between mean shifts were 0.32 V off, where 0.25 was allowed and predicting no change gives 0.44. That supports a large change's direction, and not its size. The other quantities are unchecked. No measured shift was compared for Nb. No measured shift was compared for W.", "limits": "There is no silicon channel, gate metal or fixed charge, and the layer was put at the interface by hand. The potentials have no explicit long-range electrostatics. PET-MAD's energies favour large dipoles more than r²SCAN's do, so it probably exaggerates differences between layers. The slab's free faces can set its gap. The melt's height is fixed by an assumed volume for each oxide, which the added thickness mostly repeats.", "note": "This is one small glass. Its step scatters from glass to glass by 0.6 to 1.2 V, depending on the layer, so only the mean of many is a prediction. A state's shares are as the DFT code divides it among the atoms, and another division would give other shares.", "zero_of_the_shifts": "The blank only adds HfO₂ to HfO₂, which should shift nothing, yet its vacuum step lies 0.26 ± 0.05 V from that of the stack with no layer, for an unknown cause. So the zero of these shifts is unsure by about that much, and those from the blank were mostly more negative than the measured ones. This layer's mean shift is negative from the blank and positive from the stack with no layer, so the calculation doesn't show which way it moves a threshold.", "threshold_shift_of_all_cells_V": {"mean": -0.154, "standard_error": 0.077, "cells": 127, "mean_from_the_stack_with_no_layer": 0.11}, "r2SCAN": {"vacuum_step_hafnia_less_silica_eV": -0.544, "slab_gap_eV": 2.161, "highest_filled_state_shares": {"O": 0.95, "Si": 0.0, "Hf": 0.05, "Nb": 0.0, "W": 0.0}, "lowest_empty_state_shares": {"O": 0.39, "Si": 0.01, "Hf": 0.03, "Nb": 0.0, "W": 0.57}, "threshold_shift_V": -1.455, "largest_force_left_eV_per_angstrom": 0.101, "dopants": {"Nb": {"effective_coordination_number": 4.17, "oxygen_bond_angstrom": 1.901, "share_of_its_oxygens_on_Si": 0.18, "share_of_its_oxygens_on_Hf": 0.55}, "W": {"effective_coordination_number": 4.44, "oxygen_bond_angstrom": 1.827, "share_of_its_oxygens_on_Si": 0.26, "share_of_its_oxygens_on_Hf": 0.59}}, "Si_O_Si_bridges": 43, "oxygens_on_one_Si": 10, "O_O_bonds": 0}, "HSE06_on_that_structure": {"vacuum_step_hafnia_less_silica_eV": -0.59, "slab_gap_eV": 3.195}, "structure_from_the_learned_potentials": {"cell_angstrom": [10.5, 10.5, 30.0], "elements": "O O O O Si O O Si O O O Si O O Si O O Si O O O O O O O O O O Si O Si O Si O O Si O Si O O O O Si O Si O O Si O O Si Si Si O O Si O O O O O Si Si O Si Si O Si Si Si O O O O O O O O O O O Hf Hf O Hf Hf O O O O O O O O O O O O O Hf O Hf O Hf O O O Hf O O O O Hf O O O O O Hf O Hf O Hf Hf Hf Hf Hf Hf Hf Hf O O O Hf Hf O O Hf O O O Hf O Hf O O O O O Nb O O Nb O W O O O O O W O O O O O O O O O O W W W W", "tags": "1011110101001111001100110100100110001000100101010101011100000001010010011121111122212121112221212222221212111222111122121121111121221222222211121111111111111111111111111111111", "positions_angstrom": [[1.41, 1.951, 9.652], [8.316, 8.392, 5.216], [3.158, 3.502, 11.05], [6.945, 4.489, 14.189], [0.892, 1.331, 12.74], [8.103, 3.192, 12.24], [6.318, 6.711, 5.038], [2.75, 2.02, 10.619], [1.421, 1.264, 5.292], [6.097, 0.055, 10.198], [6.534, 1.057, 5.717], [5.37, 5.598, 5.73], [3.743, 9.376, 9.925], [4.183, 5.396, 9.562], [10.485, 7.033, 10.825], [0.204, 10.408, 13.023], [9.181, 1.003, 5.358], [1.27, 0.757, 8.589], [3.129, 7.135, 14.098], [8.487, 1.248, 10.428], [0.269, 9.429, 5.493], [5.67, 9.144, 5.525], [0.344, 6.037, 12.083], [3.116, 7.564, 8.375], [2.613, 5.385, 7.333], [4.195, 2.22, 13.943], [7.86, 4.992, 7.894], [8.038, 2.604, 7.075], [3.946, 4.901, 11.085], [3.978, 0.631, 5.493], [2.709, 4.539, 5.949], [9.539, 6.289, 9.736], [2.408, 8.548, 9.439], [3.137, 3.019, 6.246], [5.168, 0.045, 7.79], [8.206, 8.943, 8.117], [1.32, 9.744, 9.162], [0.126, 0.5, 5.875], [1.202, 4.577, 5.356], [2.591, 0.856, 7.662], [2.284, 1.172, 11.919], [9.595, 8.329, 7.538], [6.825, 8.054, 5.799], [5.292, 5.047, 11.919], [2.78, 1.459, 6.161], [4.015, 1.44, 9.83], [8.992, 4.563, 5.554], [8.064, 3.369, 13.866], [10.44, 6.802, 5.564], [7.968, 6.159, 12.202], [10.389, 5.257, 6.037], [10.176, 8.884, 13.101], [3.793, 6.082, 8.173], [9.888, 8.332, 11.609], [9.268, 3.694, 9.814], [7.628, 10.373, 10.618], [3.939, 5.173, 5.061], [8.042, 10.459, 7.551], [7.034, 8.044, 7.428], [0.086, 0.824, 7.488], [4.993, 6.322, 7.13], [9.786, 8.22, 5.923], [7.77, 4.099, 6.544], [8.193, 9.134, 9.707], [9.235, 4.966, 8.764], [4.729, 0.056, 9.37], [6.305, 4.276, 5.886], [5.329, 0.082, 6.167], [9.068, 2.639, 11.055], [7.97, 1.132, 6.44], [10.423, 5.112, 7.672], [1.462, 7.526, 10.298], [4.46, 2.338, 18.926], [6.847, 0.587, 19.805], [5.678, 7.047, 24.908], [5.32, 5.84, 16.631], [9.232, 4.998, 19.47], [4.384, 3.522, 21.306], [0.443, 6.931, 19.026], [9.436, 1.992, 19.271], [8.441, 1.796, 23.146], [1.721, 8.793, 24.534], [4.307, 0.044, 23.435], [4.285, 0.15, 21.199], [9.555, 3.546, 23.435], [5.452, 4.318, 17.765], [5.719, 5.29, 22.952], [4.315, 7.165, 21.347], [3.478, 7.339, 18.736], [2.184, 5.77, 20.382], [8.12, 7.042, 24.96], [2.868, 0.043, 24.959], [3.192, 5.294, 23.147], [8.868, 8.819, 14.044], [0.428, 7.046, 24.906], [4.483, 0.73, 16.152], [5.678, 3.543, 24.91], [0.47, 8.792, 22.949], [2.869, 3.543, 24.962], [1.72, 5.293, 24.534], [8.12, 0.043, 24.958], [6.973, 8.792, 24.536], [6.861, 7.345, 14.6], [1.721, 1.791, 24.534], [2.856, 10.23, 14.258], [0.469, 5.294, 22.948], [6.161, 10.154, 14.576], [10.362, 8.71, 20.489], [1.568, 3.32, 20.23], [3.192, 1.795, 23.146], [8.443, 8.793, 23.145], [8.44, 5.294, 23.144], [2.436, 8.571, 15.469], [1.392, 1.104, 19.002], [9.75, 3.467, 21.333], [9.341, 9.681, 18.713], [8.119, 3.545, 24.962], [5.719, 1.785, 22.952], [5.389, 1.797, 20.705], [0.468, 1.785, 22.95], [2.515, 2.832, 18.515], [9.902, 6.979, 21.367], [6.971, 1.792, 24.536], [4.185, 5.356, 20.512], [3.73, 8.811, 20.437], [0.327, 5.29, 20.811], [0.354, 1.806, 20.812], [0.563, 3.378, 15.7], [4.306, 3.545, 23.438], [0.1, 0.383, 17.655], [2.869, 7.043, 24.96], [5.72, 8.791, 22.952], [9.94, 0.033, 21.266], [9.557, 0.044, 23.433], [6.972, 5.293, 24.536], [3.192, 8.794, 23.145], [0.428, 3.545, 24.904], [4.307, 7.045, 23.435], [5.679, 0.045, 24.908], [0.428, 0.044, 24.906], [5.757, 5.572, 19.307], [5.225, 7.587, 17.574], [2.426, 2.404, 16.425], [9.557, 7.044, 23.433], [0.848, 7.951, 13.833], [10.128, 1.922, 16.588], [1.773, 9.049, 20.274], [7.406, 3.606, 18.06], [5.923, 8.04, 12.456], [6.525, 6.009, 13.093], [10.436, 2.315, 11.895], [4.179, 8.589, 16.319], [1.895, 6.186, 18.188], [7.113, 8.411, 17.589], [7.0, 8.9, 13.609], [9.464, 3.732, 14.576], [3.487, 4.668, 18.499], [7.244, 0.653, 17.069], [1.782, 6.967, 16.549], [1.333, 2.004, 14.196], [7.348, 9.461, 19.09], [7.515, 1.936, 14.514], [2.882, 5.826, 11.906], [1.531, 4.885, 14.392], [7.662, 10.0, 12.186], [7.897, 8.469, 20.383], [1.238, 9.835, 16.505], [5.741, 2.903, 16.26], [7.063, 3.144, 20.724], [5.398, 8.989, 19.232], [1.152, 4.376, 17.511], [3.178, 1.338, 14.988], [8.362, 3.439, 19.539], [6.308, 1.284, 15.771], [1.784, 6.233, 13.301]]}, "structure_after_r2SCAN": {"cell_angstrom": [10.5, 10.5, 30.0], "elements": "O O O O Si O O Si O O O Si O O Si O O Si O O O O O O O O O O Si O Si O Si O O Si O Si O O O O Si O Si O O Si O O Si Si Si O O Si O O O O O Si Si O Si Si O Si Si Si O O O O O O O O O O O Hf Hf O Hf Hf O O O O O O O O O O O O O Hf O Hf O Hf O O O Hf O O O O Hf O O O O O Hf O Hf O Hf Hf Hf Hf Hf Hf Hf Hf O O O Hf Hf O O Hf O O O Hf O Hf O O O O O Nb O O Nb O W O O O O O W O O O O O O O O O O W W W W", "tags": "1011110101001111001100110100100110001000100101010101011100000001010010011121111122212121112221212222221212111222111122121121111121221222222211121111111111111111111111111111111", "positions_angstrom": [[1.422, 1.985, 9.611], [8.316, 8.392, 5.216], [3.154, 3.496, 11.06], [6.937, 4.416, 14.138], [0.89, 1.283, 12.663], [8.065, 3.109, 12.163], [6.318, 6.711, 5.038], [2.756, 2.025, 10.586], [1.421, 1.264, 5.292], [6.105, 0.076, 10.197], [6.534, 1.057, 5.717], [5.37, 5.598, 5.73], [3.753, 9.388, 9.93], [4.198, 5.356, 9.532], [10.502, 6.996, 10.818], [0.2, 10.361, 12.942], [9.181, 1.003, 5.358], [1.27, 0.757, 8.589], [3.142, 7.133, 14.072], [8.524, 1.21, 10.349], [0.269, 9.429, 5.493], [5.67, 9.144, 5.525], [0.398, 5.972, 12.032], [3.12, 7.56, 8.396], [2.613, 5.385, 7.333], [4.203, 2.093, 13.833], [7.86, 4.992, 7.894], [8.038, 2.604, 7.075], [3.976, 4.876, 11.058], [3.978, 0.631, 5.493], [2.709, 4.539, 5.949], [9.551, 6.284, 9.722], [2.418, 8.556, 9.455], [3.137, 3.019, 6.246], [5.168, 0.045, 7.79], [8.206, 8.943, 8.117], [1.33, 9.751, 9.176], [0.126, 0.5, 5.875], [1.202, 4.577, 5.356], [2.591, 0.856, 7.662], [2.279, 1.117, 11.838], [9.595, 8.329, 7.538], [6.825, 8.054, 5.799], [5.347, 4.978, 11.852], [2.78, 1.459, 6.161], [4.029, 1.459, 9.801], [8.992, 4.563, 5.554], [8.043, 3.291, 13.787], [10.44, 6.802, 5.564], [8.027, 6.061, 12.18], [10.389, 5.257, 6.037], [10.178, 8.841, 13.066], [3.793, 6.082, 8.173], [9.854, 8.266, 11.594], [9.274, 3.681, 9.787], [7.637, 10.368, 10.599], [3.939, 5.173, 5.061], [8.042, 10.459, 7.551], [7.034, 8.044, 7.428], [0.086, 0.824, 7.488], [4.993, 6.322, 7.13], [9.786, 8.22, 5.923], [7.77, 4.099, 6.544], [8.175, 9.108, 9.705], [9.235, 4.966, 8.764], [4.739, 0.066, 9.368], [6.305, 4.276, 5.886], [5.329, 0.082, 6.167], [9.071, 2.602, 10.999], [7.97, 1.132, 6.44], [10.423, 5.112, 7.672], [1.472, 7.544, 10.32], [4.286, 2.222, 18.801], [6.666, 0.472, 19.689], [5.445, 6.93, 24.768], [5.139, 5.726, 16.479], [9.06, 4.898, 19.337], [4.183, 3.414, 21.158], [0.269, 6.864, 18.886], [9.252, 1.895, 19.102], [8.208, 1.678, 23.006], [1.488, 8.675, 24.395], [4.074, -0.074, 23.295], [4.077, 0.059, 21.064], [9.322, 3.428, 23.295], [5.265, 4.217, 17.623], [5.486, 5.173, 22.812], [4.09, 7.044, 21.224], [3.302, 7.23, 18.658], [1.986, 5.646, 20.247], [7.887, 6.924, 24.821], [2.635, -0.074, 24.819], [2.959, 5.176, 23.007], [8.872, 8.793, 14.016], [0.194, 6.928, 24.767], [4.435, 0.644, 16.089], [5.445, 3.426, 24.77], [0.238, 8.674, 22.81], [2.636, 3.426, 24.822], [1.487, 5.176, 24.394], [7.887, -0.075, 24.819], [6.74, 8.675, 24.396], [6.885, 7.283, 14.528], [1.488, 1.674, 24.395], [2.799, 10.154, 14.211], [0.236, 5.176, 22.808], [6.106, 10.07, 14.491], [10.186, 8.59, 20.379], [1.368, 3.21, 20.127], [2.958, 1.677, 23.006], [8.21, 8.675, 23.006], [8.207, 5.177, 23.005], [2.371, 8.521, 15.47], [1.205, 1.0, 18.877], [9.524, 3.337, 21.187], [9.168, 9.578, 18.587], [7.886, 3.427, 24.822], [5.486, 1.668, 22.813], [5.205, 1.688, 20.589], [0.235, 1.667, 22.811], [2.35, 2.719, 18.429], [9.718, 6.856, 21.23], [6.738, 1.674, 24.397], [4.002, 5.255, 20.377], [3.551, 8.707, 20.334], [0.133, 5.164, 20.691], [0.149, 1.686, 20.684], [0.529, 3.313, 15.59], [4.073, 3.427, 23.299], [-0.093, 0.31, 17.537], [2.636, 6.926, 24.82], [5.486, 8.674, 22.812], [9.73, -0.071, 21.126], [9.324, -0.073, 23.293], [6.739, 5.176, 24.397], [2.958, 8.676, 23.005], [0.195, 3.428, 24.764], [4.074, 6.928, 23.296], [5.446, -0.073, 24.768], [0.195, -0.074, 24.767], [5.56, 5.55, 19.127], [5.116, 7.416, 17.556], [2.402, 2.356, 16.326], [9.324, 6.927, 23.293], [0.838, 7.897, 13.775], [10.072, 1.855, 16.425], [1.593, 8.944, 20.177], [7.231, 3.552, 17.941], [6.008, 7.977, 12.339], [6.568, 5.939, 13.044], [10.435, 2.278, 11.837], [4.074, 8.52, 16.356], [1.723, 6.095, 18.088], [6.961, 8.302, 17.489], [7.014, 8.839, 13.542], [9.46, 3.677, 14.438], [3.322, 4.558, 18.391], [7.216, 0.596, 16.958], [1.659, 6.887, 16.443], [1.339, 1.951, 14.103], [7.195, 9.348, 18.998], [7.495, 1.864, 14.432], [2.958, 5.857, 11.861], [1.586, 4.83, 14.315], [7.679, 10.011, 12.168], [7.752, 8.366, 20.295], [1.125, 9.782, 16.448], [5.672, 2.815, 16.132], [6.868, 3.046, 20.593], [5.272, 8.836, 19.188], [1.009, 4.279, 17.41], [3.158, 1.267, 14.907], [8.18, 3.342, 19.418], [6.259, 1.204, 15.662], [1.834, 6.207, 13.258]]}, "run_times": ["melt and quench of 2 cells with the learned potential PET-MAD, 64 runs (175 atoms): 2,221 to 6,387 s each on 4 vCPUs (AMD EPYC, Intel Xeon).", "r²SCAN relaxation, 128 runs (175 atoms): 112 to 1,471 s each on 16 vCPUs (AMD EPYC, Intel Xeon).", "HSE06 single point, 4 runs (175 atoms): 628 to 1,194 s each on 16 vCPUs (AMD EPYC, Intel Xeon)."]}